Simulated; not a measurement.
{"formula": "AuInZrTe3", "space_group": "Cmcm", "property": "relaxed structure and formation energy", "method": {"name": "r²SCAN+rVV10", "program": "dft"}, "notes": ["A learned potential took the relaxation's first steps, and DFT finished it. No distortion of lower symmetry was looked for, except any that an order of spins or orbitals brings, so the crystal may be unstable against one.", "The values with spin–orbit coupling rest on a further run, with no atom moved. All the others leave it out.", "The hull is built from a list of measured and predicted phases of these elements, in the same method. Most of those were relaxed by a learned potential and then loosely by DFT, which in a few left the potential's cell as it was.", "In our tests the cohesive energies of 22 transition metals missed by 0.4 eV per atom on average, and a compound carries its elements' errors in proportion.", "A label such as Te1 counts that element's sites, in the structure's order.", "Our list of phases has no other structure of this formula, so none was compared."], "caution": "Some of these results are doubtful; see the notes after them.", "structure": {"cell": {"a": 4.094, "b": 14.965, "c": 10.829}, "sites": [["Au", "4c", 0, 0.4626, 0.25], ["In", "4c", 0, 0.767, 0.25], ["Zr", "4a", 0, 0, 0], ["Te", "4c", 0, 0.0849, 0.25], ["Te", "8f", 0, 0.3606, 0.0429]], "relaxed_in": "r²SCAN+rVV10", "before_relaxation": {"source": "a calculated one from the Open Quantum Materials Database", "space_group": "Cmcm", "cell": {"a": 4.079, "b": 15.24, "c": 10.846}, "sites": [["Au", "4c", 0, 0.4626, 0.25], ["In", "4c", 0, 0.7687, 0.25], ["Zr", "4a", 0, 0, 0], ["Te", "4c", 0, 0.0855, 0.25], ["Te", "8f", 0, 0.3607, 0.0411]]}}, "values": {"formation_energy_eV_per_atom": -0.573, "energy_above_hull_meV_per_atom": 106, "cohesive_energy_eV_per_atom": 3.9, "band_gap_eV": 0.0, "states_at_fermi_level_per_eV_per_atom": 0.1, "unenhanced_sommerfeld_coefficient_mJ_per_K2_per_mol_of_atoms": 0.25, "density_g_per_cm3": 7.87, "volume_Å3_per_atom": 27.65, "magnetic_order": "none", "formation_energy_with_spin_orbit_eV_per_atom": -0.566, "band_gap_with_spin_orbit_eV": 0.0, "states_at_fermi_level_with_spin_orbit_per_eV_per_atom": 0.12, "dimensions_of_bonding": 3, "is_polar": false, "nearest_neighbours_Å": {"Au–Te": 2.71, "Zr–Te": 2.96, "In–Te": 3.34}, "neighbours": {"Au": "4 Te (2 at 2.71 and 2 at 2.75 Å), 4 Zr at 3.44 Å and 2 In at 3.57 Å [AuTe₄ tetrahedron, angles 96 to 112°]", "In": "8 Te (4 at 3.34, 2 at 3.41 and 2 at 3.70 Å) and 2 Au at 3.57 Å", "Zr": "6 Te (4 at 2.96 and 2 at 2.99 Å) and 4 Au at 3.44 Å [ZrTe₆ octahedron, angles 81 to 99°]", "Te1": "2 Au at 2.75 Å, 2 Zr at 2.99 Å and 2 In at 3.41 Å", "Te2": "1 Au at 2.71 Å, 2 Zr at 2.96 Å and 3 In (2 at 3.34 and 1 at 3.70 Å)"}, "lowest_mixture_of_other_formulas": [{"formula": "ZrTe2", "space_group": "P-3m1", "share_of_atoms": 0.5, "formation_energy_eV_per_atom": -1.057, "structure_is_from": "the Materials Project"}, {"formula": "In7Te10", "space_group": "R32", "share_of_atoms": 0.283, "formation_energy_eV_per_atom": -0.424, "structure_is_from": "the Materials Project"}, {"formula": "Au10In3", "space_group": "P6_3/m", "share_of_atoms": 0.217, "formation_energy_eV_per_atom": -0.137, "structure_is_from": "the Materials Project"}], "energy_above_that_mixture_meV_per_atom": 106}, "notes_on_the_results": {"notes": ["The states at the Fermi level are averaged over about 0.1 eV. Its bands overlap so little that this average may be what gives it most of them, so they and the Sommerfeld coefficient are only rough.", "Through its 4 Te, Au shares edges with 3 In and 4 Zr, and corners with 2 Au (Au–Te–Au 96°) and 4 In. Through its 8 Te, In shares faces with 2 In, edges with 3 Au, 4 In and 6 Zr, and corners with 4 Au and 4 Zr. Through its 6 Te, Zr shares edges with 4 Au, 6 In and 2 Zr, and corners with 4 In and 2 Zr (Zr–Te–Zr 130°).", "The formation energy is relative to fcc Au, fcc In, ω-Zr (lower in r²SCAN+rVV10 than its usual form) and trigonal Te.", "No lower state came from starting with parallel spins.", "It has no gap, as the valence and conduction bands overlap, by at least 0.08 eV.", "With spin–orbit coupling it has no gap, as the valence and conduction bands overlap by at least 0.14 eV. Without it there is none, as they overlap by at least 0.08 eV. The two overlaps come from different k-points, so a change in them needn't all be the coupling's.", "Its bands, in r²SCAN+rVV10, touch or overlap only slightly, and that functional can close a real gap."], "on_the_method": {"known_error": "On compounds with a large volume per atom in our tests, it missed measured formation enthalpies by 0.06 eV per atom and volumes by 1.7% on average. Its competing phases and elements may have used any of our builds. Put on one zero, their energies agreed within 0.13 meV per atom in nine of ten, but about one magnetic run in fifty ended in another state."}}, "run_times": {"relaxation_and_ground_state": ["The learned potential PET-MAD, first guess at the structure, which DFT may not use (12 atoms): 14 s on 4 vCPUs (AMD EPYC).", "r²SCAN+rVV10 single point, 2 runs (12 atoms): 15 s (120 k-points, light settings) and 22 s (48 k-points, spin-polarised) on 4 vCPUs (AMD EPYC).", "r²SCAN+rVV10 single point, 2 runs (12 atoms, 120 k-points, spin-polarised, light settings): 9 to 11 s each on 16 vCPUs (AMD EPYC).", "r²SCAN+rVV10 relaxation, 2 runs (12 atoms): 16 s (288 k-points, 2 steps) and 18 s (120 k-points, 8 steps) on 16 vCPUs (AMD EPYC).", "r²SCAN+rVV10 single point with band energies, 4 runs (12 atoms, 144 k-points): from 12 s (bands at 45 k-points) to 32 s (bands at 444 k-points) on 16 vCPUs (AMD EPYC), summing to 79 s.", "r²SCAN+rVV10 single point with density of states (12 atoms, 81 k-points, 648-point k-mesh for the density of states): 10 s on 16 vCPUs (AMD EPYC).", "r²SCAN+rVV10+SOC single point with density of states (12 atoms, 81 k-points, 648-point k-mesh for the density of states): 52 s on 16 vCPUs (AMD EPYC).", "r²SCAN+rVV10+SOC single point with band energies (12 atoms, 81 k-points, bands at 13 k-points): 18 s on 16 vCPUs (AMD EPYC).", "Together these used 60 vCPU-minutes."]}}